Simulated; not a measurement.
{"formula": "Hf3Rh2CuZn3", "space_group": "P-62m", "property": "electric field gradients and quadrupole couplings", "method": {"name": "r²SCAN", "program": "dft", "known_error": "In our tests on 74 crystals, 83 quadrupole couplings of various elements lay typically 10% from the measured ones, and within 25% four times in five, though small ones can be far off."}, "notes": ["The gradients are for atoms at rest. Vzz is the tensor's principal value of largest size. A coupling is the size of eQVzz/h, for the isotope's tabulated quadrupole moment Q (Stone, IAEA, INDC(NDS)-0833, 2021).", "Spin–orbit coupling is left out, which can move the gradients at and beside Hf. In our tests it moved some heavy elements' by next to nothing, and Bi's in Bi₂Se₃ by over half."], "caution": "Some of these results are doubtful; see the notes after them.", "values": {"sites": {"Hf": {"Vzz_1e21_V_per_m2": 13.6, "asymmetry": 0.43, "isotope": "177Hf", "quadrupole_coupling_size_MHz": 1108, "highest_NQR_line_MHz": 233}, "Rh": {"Vzz_1e21_V_per_m2": 11.3, "asymmetry": 0.0}, "Cu": {"Vzz_1e21_V_per_m2": 2.43, "asymmetry": 0.0, "Vzz_axis": "along c", "isotope": "63Cu", "quadrupole_coupling_size_MHz": 12.9, "highest_NQR_line_MHz": 6.47}, "Zn": {"Vzz_1e21_V_per_m2": 2.22, "asymmetry": 0.85, "isotope": "67Zn", "quadrupole_coupling_size_MHz": 6.54, "highest_NQR_line_MHz": 1.77}}}, "structure": {"cell": {"a": 7.175, "c": 3.262}, "sites": [["Hf", "3f", 0.4037, 0, 0], ["Rh", "2d", "1/3", "2/3", 0.5], ["Cu", "1a", 0, 0, 0], ["Zn", "3g", 0.7423, 0, 0.5]], "relaxed_in": "r²SCAN", "starting_structure": "a calculated one from the Alexandria database"}, "ground_state": {"method": "r²SCAN", "program": "dft", "energy_above_hull_meV_per_atom": 12, "magnetic_order": "none"}, "notes_on_the_results": {"notes": ["By Löwdin's projections, Cu's d orbitals hold 9.76 electrons, and dxy + dx²−y² − (dxz + dyz)/2 − dz² is −0.03, with z along the axis of Vzz. These counts move charge from anions to cations, so they compare only between sites with like neighbours, and to about 0.03 electron. A positive imbalance makes Vzz more positive, but uneven p orbitals, which aren't counted, often outweigh it.", "At Hf, Rh and Zn, a coarser mesh of k-points may change the gradient by up to a quarter, or by 0.04 × 10²¹ V/m² where it is small.", "Where the asymmetry is near 1, Vzz's sign and axis say little."]}, "run_times": {"this_property": ["r²SCAN single point with electric field gradients (9 atoms, 3,600 k-points): 33 s on 16 vCPUs (AMD EPYC).", "r²SCAN single point with electric field gradients (9 atoms, 1,620 k-points): 64 s on 4 vCPUs (AMD EPYC).", "r²SCAN single point (9 atoms, 735 k-points): 46 s on 4 vCPUs (AMD EPYC).", "Together these used 16 vCPU-minutes."]}}